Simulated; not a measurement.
{"formula": "Ag8SiS6", "space_group": "Pna2_1", "property": "relaxed structure and ground state", "method": {"name": "MS2", "program": "VASP 6.6.1", "in_general": "The crystal is relaxed with density functional theory in VASP, a plane-wave PAW code, using MS2, a meta-GGA functional, with spin. DFT starts from a learned potential's guess (PET-MAD or PET-OMat) where that lies near the starting structure, and from the starting structure too where the guess goes far. A few collinear magnetic orders are tried wherever a moment survives, and the relaxation keeps the starting symmetry unless such an order lowers it. All this is at 0 K, for perfectly ordered crystals, without zero-point energy, spin–orbit coupling, a Hubbard U or long-range dispersion forces. VASP gives the energies, forces and stresses, and our own optimiser moves the atoms and the cell, with the stress corrected for the finite cutoff. In our tests, runs on one structure settled in states up to 0.17 eV per atom apart, and volumes were up to 8% too small."}, "structure": {"cell": {"a": 14.923, "b": 7.451, "c": 10.459}, "sites": [["Ag", "4a", 0.0147, 0.0205, 0.0235], ["Ag", "4a", 0.0597, 0.2391, 0.2469], ["Ag", "4a", 0.0719, 0.5919, 0.9173], ["Ag", "4a", 0.0918, 0.6206, 0.6038], ["Ag", "4a", 0.1345, 0.2907, 0.7747], ["Ag", "4a", 0.222, 1.0265, 1], ["Ag", "4a", 0.2331, 0.8889, 0.589], ["Ag", "4a", 0.2424, 0.6346, 0.792], ["Si", "4a", 0.1227, 0.7353, 0.2562], ["S", "4a", 0.0069, 0.7266, 0.1376], ["S", "4a", 0.1169, 0.8475, 0.7744], ["S", "4a", 0.1229, 0.5073, 0.38], ["S", "4a", 0.1141, 0.2871, 0.0121], ["S", "4a", 0.1271, 0.9685, 0.376], ["S", "4a", 0.2356, 0.7361, 0.1319]], "relaxed_in": "MS2", "starting_structure": "a measured one from the Crystallography Open Database", "before_relaxation": {"space_group": "Pna2_1", "cell": {"a": 15.024, "b": 7.428, "c": 10.533}, "sites": [["Ag", "4a", 0.0158, 0.0078, 0], ["Ag", "4a", 0.0637, 0.2269, 0.2363], ["Ag", "4a", 0.0714, 0.5629, 0.9174], ["Ag", "4a", 0.0784, 0.5937, 0.5898], ["Ag", "4a", 0.1269, 0.2193, 0.7771], ["Ag", "4a", 0.2237, 0.9933, 0.9751], ["Ag", "4a", 0.2279, 0.8862, 0.5801], ["Ag", "4a", 0.2399, 0.6138, 0.7905], ["Si", "4a", 0.1235, 0.7294, 0.2498], ["S", "4a", 0.01, 0.7291, 0.1302], ["S", "4a", 0.114, 0.811, 0.7609], ["S", "4a", 0.1222, 0.4943, 0.3654], ["S", "4a", 0.1227, 0.2663, 0.0009], ["S", "4a", 0.1277, 0.9569, 0.3667], ["S", "4a", 0.2358, 0.7335, 0.1281]]}}, "values": {"volume_Å3_per_atom": 19.38, "density_g_per_cm3": 6.19, "formation_energy_eV_per_atom": -0.159, "band_gap_eV": 0.86, "least_direct_gap_eV": 0.86, "magnetic_order": "none"}, "measured": ["Measured at an unlisted temperature: a = 15.024 Å, b = 7.428 Å and c = 10.533 Å (Zeitschrift für Naturforschung B 32, 373, 1977; COD 7209375). The relaxed volume is 1.1% smaller. In the measured cell, the relaxed fractional coordinates put the farthest atom 0.56 Å from its measured place. One Ag atom's 2 nearest Ag in the measured crystal lie at a mean of 3.07 Å, and in the relaxed one the same atoms lie at a mean of 2.88 Å. Either the calculation or the measurement may be at fault, since published coordinates are often much less sure than the cell."], "notes_on_the_results": {"notes": ["Relaxed Ag₈SiS₆: space group Pna2_1, 60 atoms in the primitive cell, 19.38 Å³ per atom, 6.19 g/cm³", "Neighbours: Ag1, Ag3 and Ag5 have 4 S (3 at 2.48 to 2.69 and 1 at 3.03 to 3.31 Å) and 3 Ag at 2.85 to 3.22 Å [AgS₄, with angles of 82 to 147°; more S from 3.42 Å]. Ag2 has 4 S (2 at 2.61, 1 at 2.63 and 1 at 2.73 Å) and 4 Ag at 2.91 to 3.09 Å [AgS₄ tetrahedron, angles 98 to 118°]. Ag4 has 4 S (2 at 2.49 to 2.53 and 2 at 3.00 to 3.29 Å, the nearest two 150° apart) and 7 Ag at 2.91 to 3.30 Å [1 more S at 3.56 Å]. Ag6 has 4 S (3 at 2.53 to 2.64 and 1 at 3.13 Å) and 4 Ag at 2.93 to 3.20 Å. Ag7 has 4 S at 2.53 to 2.80 Å and 3 Ag (1 at 2.85, 1 at 2.91 and 1 at 2.93 Å) [AgS₄, with angles of 92 to 143°]. Ag8 has 2 S at 2.46 and 2.47 Å (162° apart) and 6 Ag at 2.85 to 3.20 Å. Si has 4 S (2 at 2.13 and 2 at 2.14 Å) [SiS₄ tetrahedron, angles 107 to 113°]. S1 and S5 have 1 Si at 2.13 to 2.14 Å and 4 Ag at 2.47 to 3.00 Å. S2 has 8 Ag (5 at 2.46 to 2.73 and 3 at 3.13 to 3.31 Å). S3 has 1 Si at 2.14 Å and 4 Ag (3 at 2.53 to 2.64 and 1 at 3.03 Å). S4 has 7 Ag (6 at 2.48 to 2.61 and 1 at 3.29 Å). S6 has 1 Si at 2.13 Å and 3 Ag (1 at 2.48, 1 at 2.57 and 1 at 2.67 Å). The shortest Ag–Si distance is 3.61 Å.", "DFT ends in this structure both from the starting structure and from a learned potential's guess.", "Formation energy: −0.159 eV per atom, from fcc Ag (space group Fm-3m), Si (space group Fd-3m) and orthorhombic S₈ (space group Fddd).", "Magnetism: no moments survive from a start with parallel spins.", "Band gap (MS2): 0.86 eV, direct, at Γ."]}, "run_times": {"this_calculation": ["The learned potential PET-MAD, first guess at the structure, which DFT may not use (60 atoms): 17 s on 4 vCPUs (Intel Xeon).", "VASP, MS2 single point, 5 runs (60 atoms): from 25 min (4 k-points, spin-polarised, light settings) to 91 min (32 k-points) on 16 vCPUs, summing to 4.6 h.", "The learned potential PET-OMat, finite-difference Hessian to precondition DFT's relaxation, 2 runs (60 atoms): 23 to 32 s each on 4 vCPUs (AMD EPYC).", "VASP, MS2 relaxation (60 atoms, 12 k-points, 8 steps): 1.9 h on 32 vCPUs (Intel Xeon).", "VASP, MS2 relaxation (60 atoms, 4 k-points, 11 steps): 4.1 h on 16 vCPUs (AMD EPYC).", "VASP, MS2 single point with band energies (60 atoms, 16 k-points, bands at 62 k-points): 3.4 h on 16 vCPUs (Intel Xeon).", "Together these used 254 vCPU-hours."]}}